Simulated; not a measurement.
{"formula": "Ag2ScInO4", "space_group": "P-3m1", "property": "refractive index and optical absorption", "method": {"name": "r²SCAN by independent particles, moved to HSE06's gap, without excitons, local fields, phonons or spin–orbit coupling", "program": "dft", "known_error": "In our tests on 54 crystals with direct gaps over 1.2 eV, it missed the refractive index measured below the gap by 3% on average, while Abbe numbers were about a quarter too high, and absorption near the edge was often only half the measured."}, "notes": ["The onsets share the error of HSE06's gap. In our tests on 80 compounds of Cu or Ag, HSE06 missed the measured gap by 0.35 eV on average, and was usually too narrow.", "The remaining notes are on the crystal's structure and ground state.", "r²SCAN puts Cu's and Ag's filled d levels too high, so such a compound's gap is typically 0.8 to 1.5 eV too narrow, and can close."], "caution": "Some of these results are doubtful; see the notes after them.", "structure": {"cell": {"a": 3.243, "c": 12.524}, "sites": [["Ag", "2d", "1/3", "2/3", 0.246], ["Sc", "1a", 0, 0, 0], ["In", "1b", 0, 0, 0.5], ["O", "2d", "1/3", "2/3", 0.0805], ["O", "2d", "1/3", "2/3", 0.4126]], "relaxed_in": "r²SCAN", "starting_structure": "a calculated one from the Open Quantum Materials Database"}, "values": {"refractive_index_at_long_wavelengths": 2.17, "electronic_permittivity": 4.72, "refractive_index_at_589_nm": 2.26, "refractive_index_at_589_nm_by_polarisation": {"across c": 2.29, "along c": 2.18}, "birefringence_at_long_wavelengths": 0.082, "birefringence_at_589_nm": 0.106, "abbe_number": null, "onset_of_direct_absorption_at_1_per_μm_eV": 3.93, "onset_above_band_gap_eV": 1.75, "onset_of_direct_absorption_at_10_per_μm_eV": 4.51, "direct_absorption_at_589_nm_per_μm": 0, "efficiency_of_an_ideal_solar_cell_0.5_μm_thick_by_direct_absorption_percent": 0.5}, "ground_state": {"method": "r²SCAN", "program": "dft", "energy_above_hull_meV_per_atom": 3, "magnetic_order": "none"}, "notes_on_the_results": {"notes": ["Every transition is moved up by 1.08 eV, which makes the least direct gap 3.13 eV, as in HSE06. The band gap in HSE06 is 2.18 eV, and without phonons nothing is absorbed between the two.", "The transition across r²SCAN's least direct gap, at Γ, is weak: its Kane energy 2|p|²/m is 0.04 eV, as a mean over polarisations (0.06 across c and 0.00 along c). That is summed over the 2 transitions within about 0.03 eV of the lowest. The first transition at that point whose mean Kane energy is 1 eV or more lies 1.04 eV higher.", "Direct absorption that is under 1 per μm, but can still matter in a thick piece, begins at the least direct gap of 3.13 eV.", "Some polarisation reaches 1 per μm at 3.79 eV, and at 4.39 eV all of them do, a spread of 0.61 eV. By axis, it is first reached at 3.79 eV across c and 4.39 eV along c.", "Up to 10 eV, the mean ε₂, smoothed, has a peak of 9.0 at 5.2 eV.", "The mean index rises by 0.0668 from 656 to 486 nm, for an Abbe number of 18.8, which doesn't count, since with phonons the crystal would absorb some of that light across its indirect gap.", "Sunlight (AM1.5G) offers 11.0 mA/cm² above the band gap of 2.18 eV, of which a film 500 nm thick on a mirror, with no reflection at its front, absorbs 0.3 by direct transitions. With only the radiative loss of a perfect absorber with that gap, a film's efficiency would be 0.5%. With so indirect a gap a real film also absorbs with a phonon's help, as silicon does, and could be far more efficient."]}, "run_times": {"this_property": ["HSE06 single point with band energies (8 atoms, 225 k-points, bands at 5 k-points): 19 s on 16 vCPUs (AMD EPYC).", "r²SCAN single point with independent-particle optics, 2 runs (8 atoms, 225 k-points): 10 s (1 k-point for the optics, 18 empty bands) and 2.1 min (30 empty bands) on 4 vCPUs (AMD EPYC).", "Together these used 14 vCPU-minutes."]}}